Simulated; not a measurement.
{"formula": "Ti6RuAs2", "space_group": "P-62m", "property": "plasma frequency and Fermi velocity", "method": {"name": "r²SCAN", "program": "The DFT code and BoltzTraP2 26.3.1", "known_error": "In our tests on 28 metals, its plasma frequencies missed the measured ones by 13% in the median and were mostly too high, most of all in the magnets Fe and FeSn, at 1.7 and 2.6 times the measured."}, "notes": ["BoltzTraP2 interpolated the bands from 294 irreducible k-points. The sums over the Fermi surface are at 300 K, without spin–orbit coupling. The plasma frequency is Drude's, unscreened. All electrons are taken to have one mean free path λ, which isn't calculated. Correlations that make electrons heavier are left out.", "These are the figures of the magnetic order that is given, and can change much with that order."], "caution": "The crystal's structure or ground state is in some doubt; see the notes after the results.", "values": {"plasma_frequency_eV": 2.55, "rms_fermi_velocity_1e5_m_per_s": 2.14, "resistivity_times_mean_free_path_1e-16_ohm_m2": 18.8, "lowest_plasma_frequency_eV": 1.88, "highest_plasma_frequency_eV": 3.52, "resistivity_times_mean_free_path_along_best_axis_1e-16_ohm_m2": 10.5, "resistivity_times_mean_free_path_along_worst_axis_1e-16_ohm_m2": 31.4, "spin_polarisation_of_current_percent": 23}, "structure": {"cell": {"a": 7.044, "c": 3.359}, "sites": [["Ti", "3f", 0.4135, 0, 0], ["Ti", "3g", 0.7409, 0, 0.5], ["Ru", "1a", 0, 0, 0], ["As", "2d", "1/3", "2/3", 0.5]], "relaxed_in": "r²SCAN", "starting_structure": "a calculated one from the Alexandria database"}, "ground_state": {"method": "r²SCAN", "program": "dft", "energy_above_hull_meV_per_atom": 105, "magnetic_order": "ferromagnetic", "kind_of_order_is_decided_in_this_method": false}, "notes_on_the_results": {"notes": ["The plasma frequency is 1.88 eV in the ab plane and 3.52 along c, with a root mean square of 2.55.", "The resistivity times λ is 31.4 × 10⁻¹⁶ Ω m² in the ab plane and 10.5 along c, with a harmonic mean of 18.8.", "The mean plasma frequency is 1.99 eV for the majority spin and 1.59 eV for the minority spin, which add in squares. In these sums the two spins have 0.39 and 0.48 states per eV and atom, with root-mean-square velocities of 2.49 and 1.80 × 10⁵ m/s. With one relaxation time, the current's spin polarisation is 23%, in favour of the majority spin.", "The remaining notes are on the crystal's structure and ground state.", "The magnetic order is undecided, since the lowest states are too close to rank with confidence. DFT often gives a metal weak moments that the real one lacks, so this one's may not be real."]}, "run_times": {"this_property": ["r²SCAN single point with band energies, 5 runs (9 atoms, 735 k-points, spin-polarised): from 26 s (bands at 154 k-points) to 2.0 min (bands at 320 k-points) on 16 vCPUs (Intel Xeon), summing to 4.6 min.", "BoltzTraP2, band interpolation and Boltzmann transport, 3 runs (9 atoms, 17 bands): from 6 s (64 irreducible k-points) to 7 s (294 irreducible k-points) on 4 vCPUs (Intel Xeon), summing to 20 s.", "Together these used 75 vCPU-minutes."]}}